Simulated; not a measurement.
{"formula": "W2RhIr5", "space_group": "Amm2", "property": "electric field gradients and quadrupole couplings", "method": {"name": "r²SCAN", "program": "dft", "known_error": "These runs use's own PAW data, which differ from the ground state's."}, "notes": ["The gradients are for atoms at rest. Vzz is the tensor's principal value of largest size. A coupling is the size of eQVzz/h, for the isotope's tabulated quadrupole moment Q (Stone, IAEA, INDC(NDS)-0833, 2021). A site's number counts its element's sites in the structure's order.", "Spin–orbit coupling is left out, which can move the gradients at and beside W and Ir. In our tests it moved some heavy elements' by next to nothing, and Bi's in Bi₂Se₃ by over half.", "We haven't compared a gradient at W1 and W2 with measurement, so the known error doesn't cover it."], "caution": "Some of these results are doubtful; see the notes after them.", "values": {"sites": {"W1": {"Vzz_1e21_V_per_m2": -8.48, "asymmetry": 0.51}, "W2": {"Vzz_1e21_V_per_m2": -4.38, "asymmetry": 0.46}, "Rh": {"Vzz_1e21_V_per_m2": -1.67, "asymmetry": 0.21}, "Ir1": {"Vzz_1e21_V_per_m2": -5.08, "asymmetry": 0.01, "Vzz_axis": "along a", "isotope": "191Ir", "quadrupole_coupling_size_MHz": 100, "highest_NQR_line_MHz": 50.1}, "Ir2": {"Vzz_1e21_V_per_m2": -5.87, "asymmetry": 0.52, "Vzz_axis": "along a", "isotope": "191Ir", "quadrupole_coupling_size_MHz": 116, "highest_NQR_line_MHz": 60.4}, "Ir3": {"Vzz_1e21_V_per_m2": -4.0, "asymmetry": 0.26, "Vzz_axis": "along a", "isotope": "191Ir", "quadrupole_coupling_size_MHz": 79.0, "highest_NQR_line_MHz": 39.9}}}, "structure": {"cell": {"a": 4.389, "b": 5.504, "c": 9.52}, "sites": [["W", "2a", 0, 0, 0], ["W", "2b", 0.5, 0, 0.3325], ["Rh", "2a", 0, 0, 0.4986], ["Ir", "2b", 0.5, 0, 0.8312], ["Ir", "4d", 0, 0.2489, 0.7493], ["Ir", "4e", 0.5, 0.249, 0.5818]], "relaxed_in": "r²SCAN", "starting_structure": "a calculated one from the Open Quantum Materials Database"}, "ground_state": {"method": "r²SCAN", "program": "dft", "energy_above_hull_meV_per_atom": 0, "magnetic_order": "none"}, "notes_on_the_results": {"notes": ["By Löwdin's projections in the DFT code, Ir1's d orbitals hold 7.86 electrons, and dxy + dx²−y² − (dxz + dyz)/2 − dz² is +0.03, with z along the axis of Vzz; Ir2's d orbitals hold 7.87 electrons, and dxy + dx²−y² − (dxz + dyz)/2 − dz² is +0.04, with z along the axis of Vzz; Ir3's d orbitals hold 7.87 electrons, and dxy + dx²−y² − (dxz + dyz)/2 − dz² is +0.01, with z along the axis of Vzz. These counts move charge from anions to cations, so they compare only between sites with like neighbours, and to about 0.03 electron. A positive imbalance makes Vzz more positive, but uneven p orbitals, which aren't counted, often outweigh it.", "The gradient at Ir1, Ir2 and Ir3 is less sure than the known error says.", "At W1, W2 and Rh, a coarser mesh of k-points may change the gradient by up to a quarter, or by 0.04 × 10²¹ V/m² where it is small."]}, "run_times": {"this_property": ["r²SCAN single point with electric field gradients (8 atoms, 3,744 k-points): 5.6 min on 4 vCPUs (Intel Xeon).", "r²SCAN single point with electric field gradients on a coarser k-mesh as a check (8 atoms, 1,728 k-points): 3.6 min on 4 vCPUs (Intel Xeon).", "r²SCAN single point (8 atoms, 768 k-points): 37 s on 4 vCPUs (AMD EPYC).", "Together these used 39 vCPU-minutes."]}}